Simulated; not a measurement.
{"formula": "Cs2Zn(SO4)2·6H2O", "space_group": "P2_1/c", "property": "refractive index and optical absorption", "method": {"name": "r²SCAN by independent particles, moved to HSE06's gap, without excitons, local fields, phonons or spin–orbit coupling", "program": "dft", "known_error": "In our tests on 54 crystals with direct gaps over 1.2 eV, it missed the refractive index measured below the gap by 3% on average, while Abbe numbers were about a quarter too high, and absorption near the edge was often only half the measured."}, "notes": ["The onsets share the error of HSE06's gap. In our tests on 19 crystals other than halides to which it gave over 6 eV, HSE06 missed the measured gap, mostly an edge of absorption, by 0.65 eV on average, and was usually too narrow.", "The remaining notes are on the crystal's structure and ground state.", "The gap in r²SCAN is typically 20 to 30% too narrow, by our tests."], "values": {"refractive_index_at_long_wavelengths": 1.52, "electronic_permittivity": 2.32, "refractive_index_at_589_nm": 1.53, "refractive_index_at_589_nm_by_polarisation": {"at 32° from a": 1.53, "along b": 1.53, "at 15° from c": 1.54}, "birefringence_at_long_wavelengths": 0.01, "birefringence_at_589_nm": 0.01, "abbe_number": 80, "onset_of_direct_absorption_at_1_per_μm_eV": 7.97, "onset_above_band_gap_eV": 1.21, "onset_of_direct_absorption_at_10_per_μm_eV": 8.82, "direct_absorption_at_589_nm_per_μm": 0, "efficiency_of_an_ideal_solar_cell_0.5_μm_thick_by_direct_absorption_percent": 0.0}, "measured": ["Measured: refractive index 1.5093 (at 589 nm, greatest principal value, 298 K).", "Measured: refractive index 1.5022 (at 589 nm, least principal value, 298 K).", "Measured: refractive index 1.5048 (at 589 nm, middle principal value, 298 K).", "Measured: size of the birefringence 0.0071 (monoclinic Tutton's salt, single crystal, at 589 nm)."], "structure": {"cell": {"a": 6.37, "b": 12.784, "c": 9.281, "beta": 106.84}, "sites": [["Cs", "4e", 0.355, 0.1449, 0.6291], ["Zn", "2a", 0, 0, 0], ["H", "4e", 0.0163, 0.6826, 0.6529], ["H", "4e", 0.0741, 0.5962, 0.7773], ["H", "4e", 0.0875, 0.1294, 0.2354], ["H", "4e", 0.3176, 0.0991, 0.2092], ["H", "4e", 0.3083, 0.6392, 0.5235], ["H", "4e", 0.3329, 0.5603, 0.4026], ["S", "4e", 0.2588, 0.6455, 0.1047], ["O", "4e", 0.0105, 0.1089, 0.8278], ["O", "4e", 0.0579, 0.6817, 0.1413], ["O", "4e", 0.1615, 0.1127, 0.1593], ["O", "4e", 0.1995, 0.5788, 0.9689], ["O", "4e", 0.294, 0.5644, 0.4972], ["O", "4e", 0.3865, 0.7373, 0.0811], ["O", "4e", 0.3972, 0.5833, 0.2331]], "relaxed_in": "r²SCAN", "starting_structure": "a measured one from the Crystallography Open Database"}, "ground_state": {"method": "r²SCAN", "program": "dft", "energy_above_hull_meV_per_atom": 0, "magnetic_order": "none"}, "notes_on_the_results": {"notes": ["Every transition is moved up by 1.19 eV, which makes the least direct gap 6.77 eV, as in HSE06. That is also its band gap, to within 0.02 eV.", "The transition across r²SCAN's least direct gap, at Γ, is forbidden or nearly so: its Kane energy 2|p|²/m is under 0.01 eV. The first transition at that point whose mean Kane energy is 1 eV or more lies 1.78 eV higher.", "Direct absorption that is under 1 per μm, but can still matter in a thick piece, begins at the least direct gap of 6.77 eV.", "Some polarisation reaches 1 per μm at 7.91 eV, and at 8.03 eV all of them do, a spread of 0.11 eV. The first polarisation lies at 48° from c and the last at 17° from c, 65° apart.", "Up to 14 eV, the mean ε₂, smoothed by 0.1 eV, has a peak of 2.2 at 11.5 eV."]}, "run_times": {"this_property": ["HSE06 single point with band energies (62 atoms, 8 k-points, bands at 5 k-points): 32 s on 32 vCPUs (AMD EPYC).", "r²SCAN single point with independent-particle optics (62 atoms, 36 k-points, 18-point k-mesh for the optics, 313 bands, k·p interpolation between the k-points): 68 s on 16 vCPUs (AMD EPYC).", "r²SCAN single point with independent-particle optics (62 atoms, 36 k-points, 1 k-point for the optics, 116 empty bands): 22 s on 16 vCPUs (AMD EPYC).", "Together these used 41 vCPU-minutes."]}}